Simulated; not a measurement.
{"formula": "La3YMg4", "space_group": "P4/mmm", "property": "plasma frequency and Fermi velocity", "method": {"name": "r²SCAN", "program": "The DFT code and BoltzTraP2 26.3.1", "known_error": "In our tests on 28 metals, its plasma frequencies missed the measured ones by 13% in the median and were mostly too high, most of all in the magnets Fe and FeSn, at 1.7 and 2.6 times the measured."}, "notes": ["BoltzTraP2 interpolated the bands from 98 irreducible k-points. The sums over the Fermi surface are at 300 K, without spin–orbit coupling. The plasma frequency is Drude's, unscreened. All electrons are taken to have one mean free path λ, which isn't calculated. Correlations that make electrons heavier are left out.", "These are the figures of the magnetic order that is given, and can change much with that order."], "caution": "The crystal's structure or ground state is in some doubt; see the notes after the results.", "structure": {"cell": {"a": 3.913, "c": 15.923}, "sites": [["La", "1a", 0, 0, 0], ["La", "2g", 0, 0, 0.2568], ["Y", "1b", 0, 0, 0.5], ["Mg", "2h", 0.5, 0.5, 0.1277], ["Mg", "2h", 0.5, 0.5, 0.3867]], "relaxed_in": "r²SCAN", "starting_structure": "a calculated one from the Alexandria database"}, "values": {"plasma_frequency_eV": 2.57, "rms_fermi_velocity_1e5_m_per_s": 3.07, "resistivity_times_mean_free_path_1e-16_ohm_m2": 25.7, "lowest_plasma_frequency_eV": 1.93, "highest_plasma_frequency_eV": 2.83, "resistivity_times_mean_free_path_along_best_axis_1e-16_ohm_m2": 20.4, "resistivity_times_mean_free_path_along_worst_axis_1e-16_ohm_m2": 54.1, "spin_polarisation_of_current_percent": -4}, "ground_state": {"method": "r²SCAN", "program": "dft", "energy_above_hull_meV_per_atom": 4, "magnetic_order": "ferrimagnetic", "kind_of_order_is_decided_in_this_method": false}, "notes_on_the_results": {"notes": ["The plasma frequency is 2.83 eV in the ab plane and 1.93 along c, with a root mean square of 2.57.", "The resistivity times λ is 20.4 × 10⁻¹⁶ Ω m² in the ab plane and 54.1 along c, with a harmonic mean of 25.7.", "The mean plasma frequency is 1.77 eV for the majority spin and 1.85 eV for the minority spin, which add in squares. In these sums the two spins have 0.43 and 0.38 states per eV and atom, with root-mean-square velocities of 2.92 and 3.23 × 10⁵ m/s. With one relaxation time, the current's spin polarisation is 4%, in favour of the minority spin.", "The remaining notes are on the crystal's structure and ground state.", "The magnetic order is undecided, since the lowest states are too close to rank with confidence. DFT often gives a metal weak moments that the real one lacks, so this one's may not be real."]}, "run_times": {"this_property": ["r²SCAN single point with band energies, 3 runs (8 atoms, 392 k-points, spin-polarised): from 27 s (bands at 98 k-points) to 69 s (bands at 44 k-points) on 16 vCPUs, summing to 2.5 min.", "BoltzTraP2, band interpolation and Boltzmann transport, 2 runs (8 atoms): 5 s (18 bands, 44 irreducible k-points) and 5 s (16 bands, 98 irreducible k-points) on 4 vCPUs (AMD EPYC).", "Together these used 40 vCPU-minutes."]}}